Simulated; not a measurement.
{"material": "amorphous Si₅₉Mg₄₁ oxide", "nominal_atomic_percent": {"Mg": 15.83, "O": 61.39, "Si": 22.78}, "how_its_cells_were_made": "The learned potential PET-MAD-S 1.6 cooled 6 melts of about 101 atoms (starting temperature 3700 to 4000 K) at 80 to 88 K/ps, with its pressure corrected to DFT's, to 45% of their starting temperature, and then to 300 K in a few ps. VASP, in r²SCAN+rVV10 without spin, then relaxed each glass's atoms and volume at 0 K. Springs kept the hot anions from pairing. So fast a quench leaves more disorder than a real glass has, and the composition may really crystallise or unmix.", "cell": "Number 4 of 6. One cell's values scatter about the glass's.", "atoms_in_the_cell": {"Mg": 16, "O": 62, "Si": 23}, "structure": {"method": "A learned potential's quench, last relaxed in r²SCAN+rVV10 by our DFT code.", "cubic_cell_side_angstrom": 10.928, "positions_angstrom": {"Mg": [[10.6, 1.74, 7.54], [6.29, 8.11, 1.44], [4.38, 2.13, 10.58], [0.92, 10.85, 4.32], [5.56, 10.51, 0.51], [0.6, 9.61, 0.56], [4.12, 5.08, 2.75], [1.68, 3.23, 8.72], [8.22, 6.67, 7.48], [1.71, 6.11, 0.49], [7.83, 3.84, 6.75], [10.88, 6.54, 5.28], [6.95, 4.69, 0.88], [1.43, 3.53, 5.1], [1.68, 8.73, 6.41], [9.76, 9.35, 8.89]], "O": [[0.36, 5.22, 1.37], [3.31, 9.67, 2.31], [0.72, 7.8, 10.53], [7.83, 4.5, 4.76], [7.93, 0.93, 10.48], [1.63, 6.15, 8.72], [0.47, 9.59, 2.51], [10.69, 3.24, 9.05], [6.12, 4.74, 2.65], [3.27, 3.61, 9.71], [6.56, 5.61, 7.11], [9.43, 7.11, 0.86], [0.52, 8.63, 8.03], [9.17, 4.98, 7.68], [8.67, 7.56, 9.19], [7.2, 8.62, 6.06], [4.83, 7.58, 6.27], [8.77, 0.14, 1.98], [2.09, 7.48, 3.03], [2.92, 2.06, 5.5], [3.3, 5.03, 0.98], [5.06, 0.5, 9.77], [0.4, 1.84, 5.24], [10.61, 4.67, 4.65], [7.14, 6.9, 3.97], [9.87, 10.06, 10.69], [5.48, 3.86, 10.85], [1.72, 6.73, 6.17], [4.88, 1.33, 3.87], [2.17, 10.54, 5.98], [5.13, 9.93, 5.05], [4.17, 0.93, 7.35], [9.02, 2.3, 6.23], [1.84, 0.12, 0.52], [7.02, 6.57, 0.34], [3.11, 3.56, 3.59], [9.13, 7.14, 5.76], [8.93, 5.06, 2.51], [1.62, 1.5, 7.8], [5.46, 9.64, 7.72], [5.89, 10.01, 2.48], [5.23, 5.32, 4.94], [8.16, 2.9, 8.76], [3.83, 5.43, 7.21], [9.35, 0.4, 8.3], [8.79, 5.03, 10.28], [4.36, 6.22, 9.87], [2.37, 0.97, 3.14], [7.37, 9.49, 0.44], [2.95, 8.32, 9.07], [4.22, 1.02, 1.23], [10.52, 7.04, 3.2], [9.74, 0.22, 4.42], [8.52, 8.99, 3.73], [6.79, 0.96, 7.94], [9.29, 2.66, 3.6], [0.55, 8.69, 4.87], [5.07, 8.71, 10.81], [7.24, 0.37, 4.22], [4.69, 7.23, 2.54], [1.58, 4.2, 6.96], [2.95, 7.66, 0.65]], "Si": [[1.39, 7.76, 9.09], [5.62, 8.99, 6.26], [8.09, 1.24, 8.88], [3.38, 8.07, 2.19], [0.68, 8.27, 3.33], [9.26, 4.24, 3.89], [8.45, 6.7, 10.55], [2.68, 0.96, 6.72], [3.96, 7.76, 10.26], [9.75, 1.79, 4.91], [5.13, 5.99, 6.46], [2.89, 0.23, 1.69], [10.1, 6.08, 1.91], [5.71, 10.85, 3.82], [2.21, 5.64, 7.24], [8.06, 7.92, 4.85], [5.34, 0.26, 8.23], [8.52, 10.57, 0.44], [3.41, 2.01, 3.94], [9.33, 4.09, 9.02], [6.6, 5.37, 4.03], [8.5, 10.59, 3.49], [4.13, 4.73, 10.56]]}}, "density": {"method": "The volume that VASP's r²SCAN+rVV10 gave after the learned potential's quench.", "known_error": "It was 4% from the measured density (root mean square) in 45 oxide glasses and dense films.", "g_per_cm3": 2.58}, "thermal_conductivity": {"method": "Calculated by the harmonic theory of Allen and Feldman, in r²SCAN+rVV10 without spin, by our plane-wave PAW DFT code. That relaxed the cell's atoms again at its volume, to 0.003 eV/Å, and found its force constants by perturbation theory, at 500 eV and Γ. They were interpolated to 4×4×4 wavevectors, with the long-ranged forces of the Born charges. A mode's diffusivity sums its couplings to the others by the heat flux, and we gave that sum's delta function a Gaussian's standard deviation of 1.4 meV, which is four spacings of the lower half of the modes. The modes have Bose–Einstein statistics, and the structure is frozen at every temperature. Anharmonicity, the long free paths of sound waves, any electrons' heat and a film's interfaces are left out.", "known_error": "It usually reads low, and it failed its check on films. For about 55 bulk oxide glasses at room temperature, it gave a median 0.8 of the measured value, and 0.65 to 1.1 for eight in ten. About a quarter of those were measured as diffusivities, which we multiplied by our own heat capacities. For 19 oxide and nitride films the median was 0.8 too, but that range was 0.5 to 1.6, and it predicted the changes between one laboratory's films no better than assuming none. In–Zn and In–Ga–Zn oxides read 0.45 to 0.75, and no oxide of Hf or Zr could be checked. Other temperatures are nearly unchecked, and the cold values can be much lower still, as Si₃N₄'s was at 100 K.", "at_300_k_w_per_m_k": 0.911, "along_x_y_and_z_at_300_k_w_per_m_k": [0.935, 0.903, 0.894], "by_temperature_w_per_m_k": {"100 K": 0.429, "150 K": 0.621, "200 K": 0.752, "250 K": 0.844, "300 K": 0.911, "400 K": 0.999, "500 K": 1.05, "600 K": 1.09}}, "dielectric_response": {"method": "Perturbation theory in r²SCAN+rVV10 by our DFT code, on a shifted 2×2×2 mesh, with the ions' part from the harmonic modes at Γ. One soft mode can dominate that part in a cell.", "known_error": "These weren't themselves checked against measurements. In 356 oxide cells both constants were a median 2% above those of a method in VASP, whose static constant erred by about 25% against measured oxides. That one was 1.6 to 1.8 times too high for five of nine films with much La or Zr, and only 0.4 to 0.6 of the four highest measured constants, those of Nb₂O₅, SrTa₂O₆, LaLuO₃ and a bismuth borate.", "electronic_dielectric_constant": 2.41, "static_dielectric_constant": 5.84, "mean_born_charges_e": {"Mg": 2.01, "O": -1.65, "Si": 3.05}}, "run_times": ["r²SCAN+rVV10 relaxation, perturbation theory with a field and Allen–Feldman sums in our DFT code (101 atoms): 475 s on 16 vCPUs (AMD EPYC)."]}